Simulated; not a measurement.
{"material": "amorphous B₀.₅Si₀.₅O₁.₀₇N₀.₄₆ on Ge", "family": "amorphous insulators on silicon, germanium and other cubic channels", "design": {"channel": "Ge", "host": "B", "guest": "Si", "share": 0.5, "nitrogen": 0.3}, "what": "one periodic stack of amorphous B₀.₅Si₀.₅O₁.₀₇N₀.₄₆ and Ge(001), with two interfaces", "formula": "B32Ge88N34O77Si32", "method": "A stack is periodic, with two abrupt interfaces on Ge(001), and has no native oxide, interlayer, hydrogen or fixed charge. The insulator has just enough extra anions to take the electrons of the faces' cut bonds. The insulator was melted and quenched between the faces by the learned potential PET-MAD, with every mass set to 25 u, under restraints that keep the channel whole, its back bonds free of anions, the anions apart and the film unpolarised. Then r²SCAN relaxed it for up to about eight steps at one k-point, with the channel's inner planes held, and lined up the two sides by the potentials at their atoms. The insulator's edges are medians over 6 cells of the glass alone, which PET-MAD quenched and r²SCAN relaxed. They are from PBE0 with 1/ε∞ of exact exchange, in one snapshot of PET-MAD's zero-point and 300 K vibrations. The channel's edges are HSE06's at r²SCAN's lattice, with the valence edge raised as spin–orbit coupling raises r²SCAN's. The code is our DFT code, but for the channel's lattice and spin–orbit shift and the glass's ε∞, which are VASP's.", "check_against_measurements": {"summary": "This method failed its check, against internal photoemission from one group on 12 channels and photoemission from seven groups on silicon. Between channels, a change in the insulator's conduction edge over the channel's valence edge was 0.68 eV off (root mean square), where 0.5 was allowed and predicting no change gives 0.70. A change of insulator was 0.69 eV off for electrons, against 0.64, and 0.87 for holes, against 0.92. Without silica, both were about twice as far off as predicting no change. Against internal photoemission, the conduction edges of insulators other than silica lay 0.5 eV too low on silicon, on average, and 0.5 eV too high on germanium. Barriers for holes were 0.7 eV too high on average, and Al₂O₃'s and HfO₂'s on silicon 0.9 to 2.3 eV too high. Nine of the alloy channels weren't compared, SiGe among them. The channel's gap, which the barrier for electrons subtracts, is unchecked, as are the density, the permittivity and the bonds.", "properties": {}}, "caveats": ["The potential feels no long-range field, and it sets where the ions near the interface end up, and so the interface's dipole. Melting eight pairs again in r²SCAN moved their mean barriers by up to 0.7 eV, and the standard errors leave that out.", "A stack has a gap if r²SCAN gives it over 0.3 eV at its one k-point. The others are averaged in, and the mean is unsound if they are the majority.", "By our own rule, a cell is partly crystallised if its cations' strongest Bragg peak is over half a perfect crystal's. Glassy ones have 0.15 to 0.4 of it, and some lie between.", "The hybrid's gaps of these glasses can miss those of real films by about 2 eV either way. Silica's is 9.9 eV against a measured 8.9 (Afanas'ev and Stesmans, 2000)."], "this_stack": {"electron_barrier_ev": null, "hole_barrier_ev": null, "r2scan_gap_at_one_k_point_ev": 0.036}, "mean_of_all_stacks": {"electron_barrier_ev": null, "hole_barrier_ev": null, "percent_with_a_gap": 0.0}, "partly_crystallised": false, "strongest_bragg_peak_of_the_cations": 0.159, "mean_atom_of_the_channel_faces": {"bonds_to_insulator_anions": 1.812, "bonds_to_insulator_cations": 0.25, "bonds_along_the_face": 0.125, "share_with_under_four_bonds": 0.062}, "largest_force_left_ev_angstrom": 0.174, "quench_ps": 13.8, "structure_from_learned_potential": {"lattice_angstrom": [[11.361, 0.0, 0.0], [0.0, 11.361, 0.0], [0.0, 0.0, 33.086]], "sites_fractional": [["Ge", 0.0352, 0.0213, 0.4384], ["Ge", 0.2477, 0.2374, 0.4134], ["Ge", 0.0284, 0.4859, 0.4315], ["Ge", 0.2867, 0.7751, 0.426], ["Ge", 0.5007, 0.9824, 0.4243], ["Ge", 0.7152, 0.1993, 0.4352], ["Ge", 0.5785, 0.5472, 0.4347], ["Ge", 0.7319, 0.7435, 0.4321], ["Ge", 0.1225, 0.3727, 0.3773], ["Ge", 0.3905, 0.1172, 0.3805], ["Ge", 0.1293, 0.8777, 0.389], ["Ge", 0.3961, 0.6164, 0.3902], ["Ge", 0.6363, 0.3714, 0.3922], ["Ge", 0.8752, 0.1098, 0.3928], ["Ge", 0.6287, 0.8627, 0.3818], ["Ge", 0.8881, 0.628, 0.3942], ["Ge", 0.9883, 0.2419, 0.3436], ["Ge", 0.2499, 0.9999, 0.3427], ["Ge", 0.0018, 0.7511, 0.3464], ["Ge", 0.2572, 0.5055, 0.3439], ["Ge", 0.5084, 0.2581, 0.3438], ["Ge", 0.7528, 0.9979, 0.3443], ["Ge", 0.4967, 0.7451, 0.3419], ["Ge", 0.7607, 0.5002, 0.3475], ["Ge", 0.125, 0.125, 0.3005], ["Ge", 0.375, 0.375, 0.3005], ["Ge", 0.125, 0.625, 0.3005], ["Ge", 0.375, 0.875, 0.3005], ["Ge", 0.625, 0.125, 0.3005], ["Ge", 0.875, 0.375, 0.3005], ["Ge", 0.625, 0.625, 0.3005], ["Ge", 0.875, 0.875, 0.3005], ["Ge", 0.0, 0.0, 0.2575], ["Ge", 0.25, 0.25, 0.2575], ["Ge", 0.0, 0.5, 0.2575], ["Ge", 0.25, 0.75, 0.2575], ["Ge", 0.5, 0.0, 0.2575], ["Ge", 0.75, 0.25, 0.2575], ["Ge", 0.5, 0.5, 0.2575], ["Ge", 0.75, 0.75, 0.2575], ["Ge", 0.125, 0.375, 0.2146], ["Ge", 0.375, 0.125, 0.2146], ["Ge", 0.125, 0.875, 0.2146], ["Ge", 0.375, 0.625, 0.2146], ["Ge", 0.625, 0.375, 0.2146], ["Ge", 0.875, 0.125, 0.2146], ["Ge", 0.625, 0.875, 0.2146], ["Ge", 0.875, 0.625, 0.2146], ["Ge", 0.0, 0.25, 0.1717], ["Ge", 0.25, 0.0, 0.1717], ["Ge", 0.0, 0.75, 0.1717], ["Ge", 0.25, 0.5, 0.1717], ["Ge", 0.5, 0.25, 0.1717], ["Ge", 0.75, 0.0, 0.1717], ["Ge", 0.5, 0.75, 0.1717], ["Ge", 0.75, 0.5, 0.1717], ["Ge", 0.125, 0.125, 0.1288], ["Ge", 0.375, 0.375, 0.1288], ["Ge", 0.125, 0.625, 0.1288], ["Ge", 0.375, 0.875, 0.1288], ["Ge", 0.625, 0.125, 0.1288], ["Ge", 0.875, 0.375, 0.1288], ["Ge", 0.625, 0.625, 0.1288], ["Ge", 0.875, 0.875, 0.1288], ["Ge", 0.0034, 0.9976, 0.0842], ["Ge", 0.2428, 0.2634, 0.0858], ["Ge", 0.9996, 0.5035, 0.0844], ["Ge", 0.2528, 0.7458, 0.0873], ["Ge", 0.5046, 0.0007, 0.0842], ["Ge", 0.758, 0.2437, 0.0837], ["Ge", 0.5059, 0.4965, 0.0847], ["Ge", 0.7447, 0.7552, 0.0841], ["Ge", 0.1418, 0.4012, 0.0387], ["Ge", 0.3708, 0.138, 0.0478], ["Ge", 0.1235, 0.8596, 0.0444], ["Ge", 0.3931, 0.6395, 0.0448], ["Ge", 0.6283, 0.3659, 0.0417], ["Ge", 0.9006, 0.1363, 0.0374], ["Ge", 0.6461, 0.8955, 0.0363], ["Ge", 0.8657, 0.6232, 0.0434], ["Ge", 0.0143, 0.2909, 0.9932], ["Ge", 0.2598, 0.9918, 0.0112], ["Ge", 0.9822, 0.7496, 0.9992], ["Ge", 0.2798, 0.5319, 0.9946], ["Ge", 0.5, 0.24, 0.9995], ["Ge", 0.8035, 0.0063, 0.9879], ["Ge", 0.482, 0.7914, 0.9997], ["Ge", 0.7646, 0.4773, 0.9992], ["O", 0.1836, 0.0367, 0.9661], ["N", 0.2453, 0.7337, 0.4789], ["B", 0.0525, 0.1677, 0.6918], ["N", 0.036, 0.1643, 0.5684], ["B", 0.4444, 0.794, 0.6911], ["O", 0.2387, 0.8563, 0.936], ["N", 0.0462, 0.3443, 0.9387], ["B", 0.234, 0.6645, 0.8593], ["Si", 0.8692, 0.9994, 0.6961], ["B", 0.6841, 0.8047, 0.5653], ["O", 0.6019, 0.3401, 0.5517], ["O", 0.7845, 0.9464, 0.7313], ["O", 0.0608, 0.4663, 0.6434], ["Si", 0.0926, 0.0681, 0.6063], ["O", 0.4691, 0.1501, 0.5174], ["O", 0.9379, 0.3455, 0.5319], ["Si", 0.6254, 0.4606, 0.5266], ["Si", 0.3216, 0.9118, 0.5836], ["O", 0.0742, 0.9632, 0.9116], ["B", 0.4085, 0.0703, 0.8947], ["O", 0.3736, 0.4409, 0.9639], ["Si", 0.9317, 0.4976, 0.8639], ["O", 0.9767, 0.48, 0.7188], ["N", 0.0009, 0.9627, 0.5838], ["N", 0.6783, 0.4503, 0.8796], ["O", 0.5514, 0.7992, 0.6668], ["B", 0.4029, 0.4212, 0.7512], ["Si", 0.3097, 0.7347, 0.9314], ["O", 0.6939, 0.5029, 0.9509], ["Si", 0.675, 0.1241, 0.6528], ["Si", 0.3846, 0.4285, 0.915], ["O", 0.7777, 0.0605, 0.8015], ["O", 0.3252, 0.1364, 0.8777], ["Si", 0.4415, 0.6483, 0.7664], ["B", 0.0187, 0.1294, 0.7533], ["Si", 0.2134, 0.2759, 0.7658], ["O", 0.4488, 0.2923, 0.6108], ["Si", 0.0447, 0.8077, 0.6688], ["O", 0.7955, 0.0515, 0.6575], ["O", 0.4675, 0.7048, 0.5031], ["Si", 0.7649, 0.8919, 0.5142], ["O", 0.8907, 0.6656, 0.7586], ["N", 0.9609, 0.0977, 0.7163], ["N", 0.3469, 0.5363, 0.7577], ["Si", 0.62, 0.7759, 0.819], ["O", 0.8325, 0.4107, 0.664], ["N", 0.9147, 0.032, 0.8578], ["O", 0.4997, 0.3417, 0.9057], ["B", 0.7488, 0.4767, 0.915], ["O", 0.6972, 0.7225, 0.7394], ["O", 0.5243, 0.4223, 0.7497], ["N", 0.3962, 0.8826, 0.4511], ["N", 0.3327, 0.7275, 0.675], ["Si", 0.2137, 0.1421, 0.8476], ["N", 0.0455, 0.0631, 0.4945], ["O", 0.8048, 0.0634, 0.9365], ["O", 0.7721, 0.2459, 0.4825], ["B", 0.6775, 0.225, 0.7261], ["Si", 0.5745, 0.9114, 0.8911], ["O", 0.0588, 0.4355, 0.8634], ["B", 0.0427, 0.6484, 0.5509], ["O", 0.5664, 0.0443, 0.6662], ["Si", 0.43, 0.0176, 0.6564], ["B", 0.358, 0.2527, 0.6353], ["O", 0.3923, 0.9195, 0.997], ["N", 0.5807, 0.7753, 0.8699], ["O", 0.6533, 0.1719, 0.6066], ["O", 0.8388, 0.4443, 0.8304], ["O", 0.1633, 0.8708, 0.6844], ["O", 0.4303, 0.9592, 0.6104], ["O", 0.0156, 0.2774, 0.6783], ["O", 0.9149, 0.3959, 0.4523], ["N", 0.1509, 0.1378, 0.44], ["N", 0.3788, 0.9179, 0.6906], ["Si", 0.9723, 0.0462, 0.541], ["O", 0.4498, 0.103, 0.9321], ["Si", 0.1232, 0.3453, 0.8946], ["B", 0.555, 0.4391, 0.8884], ["Si", 0.8151, 0.9867, 0.8946], ["N", 0.8852, 0.3861, 0.9811], ["N", 0.48, 0.6416, 0.6188], ["B", 0.6219, 0.3852, 0.7714], ["B", 0.7218, 0.4377, 0.839], ["N", 0.5371, 0.5034, 0.4868], ["O", 0.1286, 0.6759, 0.8774], ["Si", 0.0459, 0.9569, 0.8636], ["O", 0.1637, 0.4051, 0.7826], ["B", 0.89, 0.0696, 0.8165], ["N", 0.147, 0.4907, 0.4704], ["B", 0.5332, 0.1275, 0.489], ["Si", 0.7004, 0.0045, 0.7653], ["N", 0.0115, 0.7712, 0.5495], ["O", 0.4539, 0.9745, 0.8753], ["O", 0.2596, 0.3912, 0.8967], ["Si", 0.4696, 0.6668, 0.8642], ["B", 0.0236, 0.841, 0.5858], ["B", 0.1965, 0.3675, 0.4766], ["O", 0.8482, 0.8507, 0.9061], ["Si", 0.3344, 0.6696, 0.6273], ["Si", 0.066, 0.2959, 0.547], ["O", 0.29, 0.7759, 0.5959], ["O", 0.3549, 0.8985, 0.5352], ["O", 0.9325, 0.5944, 0.5546], ["N", 0.1221, 0.1906, 0.7377], ["B", 0.1652, 0.9505, 0.9378], ["O", 0.142, 0.3814, 0.5756], ["O", 0.6864, 0.9821, 0.8725], ["O", 0.6403, 0.898, 0.5419], ["B", 0.5389, 0.0479, 0.9529], ["Si", 0.9988, 0.6142, 0.7322], ["O", 0.2582, 0.5517, 0.6175], ["B", 0.7826, 0.7029, 0.769], ["N", 0.5039, 0.6717, 0.8114], ["N", 0.3332, 0.7121, 0.8801], ["O", 0.3405, 0.3204, 0.7456], ["B", 0.1201, 0.1617, 0.482], ["O", 0.1194, 0.2188, 0.8728], ["Si", 0.9715, 0.4076, 0.6766], ["Si", 0.5865, 0.2969, 0.5985], ["B", 0.896, 0.7125, 0.5511], ["B", 0.5709, 0.6364, 0.5888], ["Si", 0.2154, 0.5969, 0.4992], ["B", 0.7284, 0.3535, 0.6601], ["N", 0.4688, 0.5301, 0.8861], ["O", 0.3606, 0.145, 0.6536], ["O", 0.6408, 0.1169, 0.7416], ["O", 0.0917, 0.1013, 0.6535], ["N", 0.6358, 0.7438, 0.5984], ["O", 0.1464, 0.6011, 0.5416], ["Si", 0.1823, 0.4313, 0.6201], ["Si", 0.3697, 0.812, 0.4974], ["O", 0.2472, 0.6064, 0.8232], ["O", 0.1158, 0.6233, 0.76], ["O", 0.2368, 0.6306, 0.955], ["N", 0.6122, 0.8845, 0.7803], ["B", 0.5553, 0.742, 0.6322], ["N", 0.1411, 0.2751, 0.5008], ["O", 0.8409, 0.0109, 0.5242], ["N", 0.7697, 0.8589, 0.4647], ["O", 0.5817, 0.9399, 0.9399], ["N", 0.881, 0.8712, 0.9802], ["O", 0.0224, 0.8264, 0.8454], ["O", 0.0223, 0.6844, 0.6911], ["O", 0.5983, 0.5626, 0.5588], ["O", 0.7565, 0.4631, 0.5077], ["O", 0.6369, 0.4274, 0.8095], ["Si", 0.8498, 0.3624, 0.4947], ["N", 0.4854, 0.7487, 0.7336], ["B", 0.0266, 0.714, 0.8596], ["O", 0.659, 0.3884, 0.6278], ["O", 0.2201, 0.0109, 0.5907], ["O", 0.0539, 0.7828, 0.6208], ["B", 0.8994, 0.8098, 0.9414], ["O", 0.1585, 0.0125, 0.8403], ["O", 0.9327, 0.8871, 0.677], ["B", 0.6004, 0.7915, 0.7482], ["N", 0.6893, 0.2481, 0.6835], ["O", 0.2525, 0.2039, 0.8063], ["O", 0.291, 0.338, 0.4525], ["N", 0.8744, 0.4693, 0.9104], ["B", 0.9354, 0.4075, 0.9416], ["O", 0.3413, 0.5374, 0.5112], ["O", 0.4441, 0.7385, 0.9498], ["N", 0.9746, 0.7104, 0.9459], ["O", 0.9398, 0.6356, 0.8522], ["Si", 0.21, 0.5388, 0.7818], ["B", 0.2794, 0.8419, 0.6831], ["O", 0.261, 0.3251, 0.6399], ["N", 0.5926, 0.0967, 0.4536], ["O", 0.9822, 0.1105, 0.7931], ["O", 0.5882, 0.1078, 0.9842], ["N", 0.7903, 0.7695, 0.5448], ["O", 0.7485, 0.7162, 0.8087], ["B", 0.4477, 0.5844, 0.5019], ["O", 0.7006, 0.3124, 0.7541]]}, "structure_after_r2scan": {"lattice_angstrom": [[11.361, 0.0, 0.0], [0.0, 11.361, 0.0], [0.0, 0.0, 33.086]], "sites_fractional": [["Ge", 0.0272, 0.0193, 0.4387], ["Ge", 0.2392, 0.2374, 0.4181], ["Ge", 0.0138, 0.4848, 0.4361], ["Ge", 0.2803, 0.7746, 0.4257], ["Ge", 0.4923, 0.9808, 0.4249], ["Ge", 0.7048, 0.1957, 0.4364], ["Ge", 0.5669, 0.5484, 0.4377], ["Ge", 0.7184, 0.7389, 0.4319], ["Ge", 0.115, 0.3746, 0.3807], ["Ge", 0.3823, 0.1209, 0.3821], ["Ge", 0.1244, 0.8774, 0.3889], ["Ge", 0.3907, 0.6159, 0.3912], ["Ge", 0.6295, 0.3727, 0.3947], ["Ge", 0.8668, 0.1084, 0.3937], ["Ge", 0.6213, 0.8631, 0.3813], ["Ge", 0.8818, 0.6285, 0.3945], ["Ge", 0.9867, 0.2407, 0.3447], ["Ge", 0.247, 0.9998, 0.3432], ["Ge", 0.999, 0.749, 0.3462], ["Ge", 0.253, 0.5026, 0.3448], ["Ge", 0.5065, 0.2574, 0.3447], ["Ge", 0.7495, 0.9958, 0.3441], ["Ge", 0.4922, 0.7418, 0.3417], ["Ge", 0.7568, 0.4971, 0.3483], ["Ge", 0.125, 0.125, 0.3005], ["Ge", 0.375, 0.375, 0.3005], ["Ge", 0.125, 0.625, 0.3005], ["Ge", 0.375, 0.875, 0.3005], ["Ge", 0.625, 0.125, 0.3005], ["Ge", 0.875, 0.375, 0.3005], ["Ge", 0.625, 0.625, 0.3005], ["Ge", 0.875, 0.875, 0.3005], ["Ge", 0.0, 0.0, 0.2575], ["Ge", 0.25, 0.25, 0.2575], ["Ge", 0.0, 0.5, 0.2575], ["Ge", 0.25, 0.75, 0.2575], ["Ge", 0.5, 0.0, 0.2575], ["Ge", 0.75, 0.25, 0.2575], ["Ge", 0.5, 0.5, 0.2575], ["Ge", 0.75, 0.75, 0.2575], ["Ge", 0.125, 0.375, 0.2146], ["Ge", 0.375, 0.125, 0.2146], ["Ge", 0.125, 0.875, 0.2146], ["Ge", 0.375, 0.625, 0.2146], ["Ge", 0.625, 0.375, 0.2146], ["Ge", 0.875, 0.125, 0.2146], ["Ge", 0.625, 0.875, 0.2146], ["Ge", 0.875, 0.625, 0.2146], ["Ge", 0.0, 0.25, 0.1717], ["Ge", 0.25, 0.0, 0.1717], ["Ge", 0.0, 0.75, 0.1717], ["Ge", 0.25, 0.5, 0.1717], ["Ge", 0.5, 0.25, 0.1717], ["Ge", 0.75, 0.0, 0.1717], ["Ge", 0.5, 0.75, 0.1717], ["Ge", 0.75, 0.5, 0.1717], ["Ge", 0.125, 0.125, 0.1288], ["Ge", 0.375, 0.375, 0.1288], ["Ge", 0.125, 0.625, 0.1288], ["Ge", 0.375, 0.875, 0.1288], ["Ge", 0.625, 0.125, 0.1288], ["Ge", 0.875, 0.375, 0.1288], ["Ge", 0.625, 0.625, 0.1288], ["Ge", 0.875, 0.875, 0.1288], ["Ge", 0.0008, 0.9982, 0.0837], ["Ge", 0.2402, 0.2655, 0.0865], ["Ge", 0.9973, 0.5029, 0.0845], ["Ge", 0.2509, 0.7463, 0.087], ["Ge", 0.5038, 0.0002, 0.0834], ["Ge", 0.7574, 0.2431, 0.0835], ["Ge", 0.5023, 0.4983, 0.0853], ["Ge", 0.7415, 0.7576, 0.0841], ["Ge", 0.1354, 0.397, 0.0383], ["Ge", 0.3541, 0.1298, 0.0478], ["Ge", 0.1159, 0.855, 0.0438], ["Ge", 0.3878, 0.6363, 0.044], ["Ge", 0.6273, 0.3711, 0.0421], ["Ge", 0.8942, 0.133, 0.0354], ["Ge", 0.6413, 0.8953, 0.0339], ["Ge", 0.8613, 0.6234, 0.0441], ["Ge", 0.0064, 0.2887, 0.9929], ["Ge", 0.2489, 0.9842, 0.0087], ["Ge", 0.976, 0.7444, 0.9992], ["Ge", 0.2762, 0.5207, 0.9957], ["Ge", 0.5005, 0.2276, 0.0071], ["Ge", 0.7996, 0.0001, 0.9863], ["Ge", 0.4736, 0.7898, 0.9992], ["Ge", 0.7623, 0.4793, 0.9986], ["O", 0.1748, 0.031, 0.9634], ["N", 0.2344, 0.7331, 0.4779], ["B", 0.0211, 0.1528, 0.6872], ["N", 0.0138, 0.1512, 0.5692], ["B", 0.4185, 0.7908, 0.6909], ["O", 0.2204, 0.8408, 0.9417], ["N", 0.0332, 0.3323, 0.9376], ["B", 0.215, 0.6532, 0.8602], ["Si", 0.8412, 0.9826, 0.6951], ["B", 0.6498, 0.803, 0.5607], ["O", 0.5776, 0.3305, 0.5524], ["O", 0.7546, 0.9365, 0.7306], ["O", 0.0351, 0.4538, 0.6465], ["Si", 0.0732, 0.0543, 0.6054], ["O", 0.4485, 0.1443, 0.5162], ["O", 0.9141, 0.341, 0.5351], ["Si", 0.5991, 0.4531, 0.5282], ["Si", 0.3033, 0.9086, 0.5839], ["O", 0.0695, 0.9502, 0.9084], ["B", 0.3969, 0.0697, 0.8907], ["O", 0.3665, 0.4235, 0.9658], ["Si", 0.9178, 0.4887, 0.8627], ["O", 0.9596, 0.4555, 0.7212], ["N", 0.9883, 0.9428, 0.5831], ["N", 0.6655, 0.45, 0.8803], ["O", 0.5233, 0.7967, 0.6662], ["B", 0.3771, 0.4187, 0.7495], ["Si", 0.2949, 0.7235, 0.9323], ["O", 0.6859, 0.503, 0.9516], ["Si", 0.6493, 0.1159, 0.654], ["Si", 0.3734, 0.4184, 0.9159], ["O", 0.7637, 0.0471, 0.8008], ["O", 0.3182, 0.136, 0.8715], ["Si", 0.4144, 0.6433, 0.766], ["B", 0.9993, 0.1172, 0.7495], ["Si", 0.1926, 0.2669, 0.7614], ["O", 0.4218, 0.2899, 0.6109], ["Si", 0.0223, 0.7941, 0.6754], ["O", 0.7664, 0.0357, 0.6572], ["O", 0.4524, 0.7076, 0.5057], ["Si", 0.737, 0.889, 0.5115], ["O", 0.8544, 0.6367, 0.7577], ["N", 0.9407, 0.0772, 0.7138], ["N", 0.3179, 0.5322, 0.7571], ["Si", 0.5961, 0.7681, 0.8184], ["O", 0.8025, 0.412, 0.6667], ["N", 0.9052, 0.0231, 0.8559], ["O", 0.4917, 0.336, 0.9071], ["B", 0.7382, 0.4747, 0.915], ["O", 0.666, 0.7126, 0.7401], ["O", 0.4984, 0.4245, 0.7523], ["N", 0.3866, 0.8833, 0.4519], ["N", 0.3043, 0.7282, 0.6749], ["Si", 0.2029, 0.135, 0.8428], ["N", 0.0318, 0.0539, 0.4957], ["O", 0.7968, 0.056, 0.9349], ["O", 0.7615, 0.2368, 0.4841], ["B", 0.6557, 0.2204, 0.7274], ["Si", 0.5615, 0.906, 0.8897], ["O", 0.0458, 0.4276, 0.8632], ["B", 0.0085, 0.6519, 0.5425], ["O", 0.5384, 0.0423, 0.67], ["Si", 0.4042, 0.017, 0.6569], ["B", 0.3316, 0.2504, 0.6351], ["O", 0.389, 0.9216, 0.9982], ["N", 0.5606, 0.7685, 0.8698], ["O", 0.6231, 0.1624, 0.6082], ["O", 0.8231, 0.4342, 0.8303], ["O", 0.1337, 0.8607, 0.6962], ["O", 0.4107, 0.9558, 0.6116], ["O", 0.9664, 0.2563, 0.6738], ["O", 0.8974, 0.3956, 0.4552], ["N", 0.1411, 0.1354, 0.443], ["N", 0.3494, 0.9153, 0.6905], ["Si", 0.9562, 0.0311, 0.5412], ["O", 0.4309, 0.102, 0.9295], ["Si", 0.1114, 0.3352, 0.8932], ["B", 0.5434, 0.4359, 0.8896], ["Si", 0.8071, 0.9778, 0.8928], ["N", 0.8783, 0.3837, 0.9811], ["N", 0.452, 0.6382, 0.6197], ["B", 0.5983, 0.3848, 0.7723], ["B", 0.7057, 0.4345, 0.8392], ["N", 0.5139, 0.5047, 0.4887], ["O", 0.1097, 0.6711, 0.8776], ["Si", 0.0365, 0.9478, 0.8605], ["O", 0.145, 0.3902, 0.7832], ["B", 0.8774, 0.0572, 0.8139], ["N", 0.1328, 0.4856, 0.475], ["B", 0.5183, 0.1236, 0.4893], ["Si", 0.6776, 0.9978, 0.7658], ["N", 0.9475, 0.7288, 0.5692], ["O", 0.4443, 0.9726, 0.873], ["O", 0.2473, 0.3807, 0.8987], ["Si", 0.4497, 0.6591, 0.8641], ["B", 0.993, 0.8214, 0.594], ["B", 0.1807, 0.3625, 0.4813], ["O", 0.8419, 0.8433, 0.9061], ["Si", 0.3064, 0.6662, 0.6272], ["Si", 0.0411, 0.2869, 0.5489], ["O", 0.2696, 0.7737, 0.5958], ["O", 0.3341, 0.8985, 0.5356], ["O", 0.9157, 0.6197, 0.5159], ["N", 0.0965, 0.1868, 0.7335], ["B", 0.1543, 0.94, 0.9367], ["O", 0.112, 0.3797, 0.5768], ["O", 0.6772, 0.9709, 0.8721], ["O", 0.6152, 0.9057, 0.5396], ["B", 0.5212, 0.0491, 0.9497], ["Si", 0.9712, 0.5909, 0.735], ["O", 0.2259, 0.5505, 0.6191], ["B", 0.7518, 0.6854, 0.7686], ["N", 0.4773, 0.6662, 0.8115], ["N", 0.314, 0.703, 0.8811], ["O", 0.3176, 0.3177, 0.7413], ["B", 0.1059, 0.156, 0.4846], ["O", 0.1109, 0.2118, 0.8693], ["Si", 0.9414, 0.3924, 0.6773], ["Si", 0.5602, 0.289, 0.5992], ["B", 0.8546, 0.7019, 0.5416], ["B", 0.5408, 0.6332, 0.5885], ["Si", 0.1994, 0.5996, 0.5003], ["B", 0.7034, 0.3462, 0.6612], ["N", 0.4536, 0.5242, 0.8879], ["O", 0.3349, 0.1432, 0.654], ["O", 0.6195, 0.1143, 0.7447], ["O", 0.0717, 0.0892, 0.6524], ["N", 0.5987, 0.7472, 0.5947], ["O", 0.1232, 0.6301, 0.5401], ["Si", 0.1542, 0.4272, 0.6212], ["Si", 0.3552, 0.8138, 0.4977], ["O", 0.229, 0.5877, 0.8257], ["O", 0.0795, 0.6055, 0.7669], ["O", 0.2287, 0.6149, 0.9559], ["N", 0.5882, 0.8784, 0.781], ["B", 0.5253, 0.7434, 0.6305], ["N", 0.1207, 0.2693, 0.504], ["O", 0.8258, 0.9946, 0.5254], ["N", 0.749, 0.8647, 0.4616], ["O", 0.5654, 0.9406, 0.9386], ["N", 0.8836, 0.8699, 0.9796], ["O", 0.0094, 0.8178, 0.8423], ["O", 0.0024, 0.6675, 0.6958], ["O", 0.5723, 0.55, 0.5622], ["O", 0.7299, 0.4526, 0.5091], ["O", 0.618, 0.4259, 0.8106], ["Si", 0.8299, 0.3585, 0.4967], ["N", 0.4569, 0.747, 0.7339], ["B", 0.0107, 0.7061, 0.8574], ["O", 0.6328, 0.3781, 0.6292], ["O", 0.2044, 0.0083, 0.5923], ["O", 0.0514, 0.7846, 0.6282], ["B", 0.8959, 0.8036, 0.941], ["O", 0.1499, 0.0034, 0.838], ["O", 0.9018, 0.8649, 0.6786], ["B", 0.5737, 0.7874, 0.7479], ["N", 0.6703, 0.239, 0.6847], ["O", 0.2373, 0.1893, 0.8001], ["O", 0.2783, 0.3332, 0.4589], ["N", 0.8632, 0.463, 0.91], ["B", 0.9241, 0.4003, 0.9405], ["O", 0.3226, 0.5461, 0.5177], ["O", 0.4293, 0.7338, 0.9505], ["N", 0.9663, 0.7011, 0.9467], ["O", 0.9242, 0.6269, 0.8506], ["Si", 0.1855, 0.5257, 0.7837], ["B", 0.2479, 0.8393, 0.6871], ["O", 0.2346, 0.322, 0.6404], ["N", 0.583, 0.0923, 0.455], ["O", 0.9681, 0.0963, 0.7899], ["O", 0.5748, 0.1129, 0.9803], ["N", 0.7452, 0.7549, 0.5369], ["O", 0.722, 0.7022, 0.8087], ["B", 0.4286, 0.5882, 0.5048], ["O", 0.6746, 0.3115, 0.7544]]}, "definitions": "The barrier for holes is the channel's valence edge less the insulator's, and that for electrons is the insulator's conduction edge less the channel's. By our own rule, the glass's valence edge passes over one filled level for every 20 anions, which in oxides usually puts it 0.2 to 0.7 eV under the highest, and with nitrogen can put it further. Its conduction edge passes over up to as many empty levels that are spread over fewer than ten atoms.", "notes_on_the_results": {"why_null": "Most of this design's stacks have no gap, so charge can cross their interfaces and pin the line-up. The mean barriers are left null, as are those of each stack with no gap."}, "run_times": ["r²SCAN and HSE06 on the channel's crystal in our DFT code (8 atoms): 44 s on 16 vCPUs (Intel Xeon).", "melt, quench and vibrations of the glass with PET-MAD, 6 runs (126 atoms): 2,983 to 3,091 s each on 4 vCPUs (AMD EPYC).", "r²SCAN relaxation of the glass in our DFT code, 6 runs (126 atoms): 103 to 476 s each on 16 vCPUs (AMD EPYC).", "levels of the glass in our DFT code, once with HSE06 and twice with dielectric-dependent PBE0, 6 runs (126 atoms): 282 to 423 s each on 16 vCPUs (AMD EPYC, Intel Xeon).", "melt and quench of the insulator on the channel with PET-MAD, 10 runs (263 atoms): 707 to 1,778 s each on 16 vCPUs (AMD EPYC, Intel Xeon).", "r²SCAN relaxation of the stack in our DFT code, 10 runs (263 atoms): 306 to 1,184 s each on 16 vCPUs (AMD EPYC, Intel Xeon)."]}